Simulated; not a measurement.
{"formula": "TlInS2", "space_group": "R-3m", "property": "Seebeck coefficient against doping and temperature", "of": {"carriers": "holes"}, "method": {"name": "Boltzmann equation at a constant relaxation time, on HSE06's bands with spin–orbit coupling, as our own script fitted them to its levels and r²SCAN's", "program": "The DFT code and BoltzTraP2 26.3.1", "known_error": "In our tests on 16 doped crystals with gaps under 1 eV in r²SCAN, it missed 66 measured coefficients by 20 μV/K in the median, and nine in ten by under 70."}, "notes": ["BoltzTraP2 interpolated the bands from 387 k-points that symmetry leaves distinct, and misses further points near the edges by about 1 meV.", "Each mass is that of one parabolic band with as many holes and the same conductivity or Seebeck coefficient.", "The values without an axis are for grains of all orientations side by side.", "While one sign of carrier conducts, the coefficient depends on how the relaxation time changes with energy, and not on its length. The second set of values has scattering in proportion to the density of states, which in doped crystals missed measurements by more, nearly always falling short, and sometimes had the wrong sign.", "Doping only moves the Fermi level in the static crystal's bands, which is crude at 10²¹ per cm³. Phonon drag and polarons are left out, and whether the crystal can be so doped or so heated isn't calculated.", "The remaining notes are on the crystal's structure and ground state.", "The measured crystal that matches it was made under high pressure, and may be only metastable at normal pressure."], "caution": "Some of these results are doubtful; see the notes after them.", "structure": {"cell": {"a": 3.871, "c": 22.428}, "sites": [["Tl", "3a", 0, 0, 0], ["In", "3b", 0, 0, 0.5], ["S", "6c", 0, 0, 0.2307]], "relaxed_in": "r²SCAN", "starting_structure": "a measured one from the Crystallography Open Database"}, "values": {"net_doping_per_cm3": [1e+18, 1e+19, 1e+20, 1e+21], "seebeck_coefficient_microvolt_per_K": {"300 K": [461, 265, 93, 22], "600 K": [540, 343, 156, 52], "900 K": [585, 394, 204, 87]}, "seebeck_coefficient_with_scattering_by_density_of_states_microvolt_per_K": {"300 K": [426, 232, 68, 2], "600 K": [503, 306, 121, 3], "900 K": [544, 350, 158, 12]}, "seebeck_coefficient_by_axis_microvolt_per_K": {"a": {"300 K": [496, 299, 120, 34], "600 K": [583, 385, 194, 78], "900 K": [626, 444, 251, 123]}, "c": {"300 K": [456, 260, 87, 15], "600 K": [532, 334, 147, 36], "900 K": [575, 381, 189, 63]}}, "conductivity_over_relaxation_time_1e18_per_ohm_m_s": {"300 K": [0.079, 0.78, 7.1, 46], "600 K": [0.071, 0.7, 6.6, 46], "900 K": [0.065, 0.64, 6.1, 45]}, "conductivity_over_relaxation_time_by_axis_1e18_per_ohm_m_s": {"a": {"300 K": [0.015, 0.15, 1.8, 26], "600 K": [0.018, 0.18, 2.0, 26], "900 K": [0.021, 0.2, 2.2, 27]}, "c": {"300 K": [0.21, 2.0, 18, 86], "600 K": [0.18, 1.7, 16, 84], "900 K": [0.15, 1.5, 14, 82]}}, "undoped_seebeck_coefficient_microvolt_per_K": {"600 K": -147, "900 K": -120}, "undoped_seebeck_coefficient_with_scattering_by_density_of_states_microvolt_per_K": {"600 K": 127, "900 K": 110}, "undoped_seebeck_coefficient_by_axis_microvolt_per_K": {"a": {"600 K": -719, "900 K": -469}, "c": {"600 K": 177, "900 K": 101}}, "undoped_conductivity_over_relaxation_time_1e18_per_ohm_m_s": {"600 K": 9e-05, "900 K": 0.0077}, "undoped_conductivity_over_relaxation_time_by_axis_1e18_per_ohm_m_s": {"a": {"600 K": 4.9e-05, "900 K": 0.0045}, "c": {"600 K": 0.00017, "900 K": 0.014}}, "undoped_carriers_of_each_sign_per_cm3": {"600 K": 570000000000000.0, "900 K": 5.3e+16}, "fermi_level_below_the_valence_band_top_eV": {"300 K": [-0.08, -0.02, 0.08, 0.42], "600 K": [-0.21, -0.09, 0.06, 0.41], "900 K": [-0.36, -0.18, 0.02, 0.39]}, "conductivity_mass_in_electron_masses": {"300 K": [0.36, 0.36, 0.4, 0.61], "600 K": [0.4, 0.4, 0.43, 0.62], "900 K": [0.44, 0.44, 0.46, 0.62]}, "seebeck_mass_in_electron_masses": {"300 K": [0.78, 0.77, 0.71, 0.74], "600 K": [0.72, 0.72, 0.7, 0.88], "900 K": [0.71, 0.71, 0.71, 1.0]}, "highest_power_factor_over_relaxation_time_1e10_W_per_m_K2_s": {"300 K": 7.2, "600 K": 16, "900 K": 34}, "doping_at_that_power_factor_per_cm3": {"300 K": 4e+19, "600 K": 1e+20, "900 K": 1e+21}, "seebeck_coefficient_at_that_power_factor_microvolt_per_K": {"300 K": 155, "600 K": 156, "900 K": 87}, "with_a_coefficient_of_at_least_100_microvolt_per_K": {"highest_power_factor_over_relaxation_time_1e10_W_per_m_K2_s": {"900 K": 27}, "doping_at_that_power_factor_per_cm3": {"900 K": 2e+20}, "seebeck_coefficient_at_that_power_factor_microvolt_per_K": {"900 K": 144}}, "gap_of_these_bands_eV": 1.21}, "ground_state": {"method": "r²SCAN", "program": "dft", "energy_above_hull_meV_per_atom": 0, "magnetic_order": "none"}, "notes_on_the_results": {"notes": ["The bands are r²SCAN's, corrected by a fit to HSE06's own levels at 60 k-points. Near the edges the fit misses a point that is left out of it by about 1 meV, on average.", "The bands have a gap of 1.21 eV, against a gap of 0.90 eV in r²SCAN with spin–orbit coupling.", "Within 0.3 eV of their top, the valence bands have maxima at the zone-boundary point k = (0, 0, 1.5) (one valley). Here k is in the reciprocal axes of the conventional cell. Valleys with a barrier of under 15 meV between them count as one.", "The undoped values hang on the gap, and the coefficient above all on the assumption that electrons and holes have the same relaxation time. At 600 and 900 K the two sets disagree even in its sign, so the bands alone don't settle it. At 600 and 900 K they hold only for a perfect crystal, since a real one's defects can outnumber so few carriers. At 600 K the coefficient can be tens of μV/K off, since the sums count no state over 18 kT from the Fermi level. At 300 K the gap is too wide for the sums to give them.", "The highest power factor is sought among the dopings of 10¹⁷ to 10²¹ per cm³ that give the coefficient the carriers' own sign, and leave the Fermi level within 0.5 eV of the gap. At 900 K it is still rising at one of those limits. At 900 K its coefficient is under 100 μV/K in size, so the carriers' own conduction of heat would leave a poor thermoelectric.", "The remaining notes are on the crystal's structure and ground state.", "Without spin–orbit coupling, a narrow gap in r²SCAN of a compound of Sb, Te, Hg or Tl can be too wide as well as too narrow."]}, "run_times": {"this_property": ["r²SCAN+SOC single point with band energies, 4 runs (4 atoms, 242 k-points): from 9 s (bands at 12 k-points) to 13 s (bands at 50 k-points) on 4 vCPUs (AMD EPYC), summing to 40 s.", "r²SCAN+SOC single point with band energies, 3 runs (4 atoms, 242 k-points): from 8 s (bands at 141 k-points) to 8 s (bands at 65 k-points) on 16 vCPUs (AMD EPYC), summing to 24 s.", "Gaussian-process model of a hybrid's correction to the bands, 3 runs: 1 s each on 4 vCPUs (Intel Xeon), summing to 3 s.", "HSE06+SOC single point with band energies, 2 runs (4 atoms, 81 k-points, light settings): 30 s (bands at 20 k-points) and 44 s (bands at 28 k-points) on 16 vCPUs (AMD EPYC).", "BoltzTraP2, band interpolation and Boltzmann transport (4 atoms, 4 bands, 387 irreducible k-points): 18 s on 4 vCPUs (Intel Xeon).", "BoltzTraP2, band interpolation and search for valleys (4 atoms, 4 bands, 387 irreducible k-points): 15 s on 4 vCPUs (Intel Xeon).", "Together these used 31 vCPU-minutes."]}}